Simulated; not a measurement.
{"material": "amorphous Zn₄₇In₃₉Sn₁₄ oxide", "family": "amorphous oxide semiconductors", "design": {"base": "Zn", "second": "In", "second_percent": 39, "third": "Sn", "third_percent": 14, "fourth": null, "fourth_percent": 0}, "nominal_atomic_percent": {"In": 16.7, "O": 57.17, "Sn": 6.0, "Zn": 20.13}, "method": "One cell of this glass, which learned potentials quenched from the melt and DFT then relaxed. One cell's values scatter about the glass's. Springs kept the hot anions from pairing. So fast a quench leaves more disorder than a real glass has, and the composition may really crystallise or unmix. VASP then calculated the cells in r²SCAN+rVV10 at one k-point, without spin. A cell counts as relaxed if no force is over 0.15 eV/Å. A learned potential proposes how the ions follow a strain or a field, and directions in which it slides are pinned. That can leave one cell's modulus a fifth too high. The moduli are Voigt's averages, an upper bound. Neighbours are counted within 1.32 times the cation's usual distance to its three nearest anions, and their means are over the cations. The mean bond length averages each kind of bond's median. The formation energy is from the elements' crystals and molecules, whose runs had their own cutoff and k-meshes, with no correction. The electrons' responses are plain r²SCAN's. ε∞ is from our DFT code, by perturbation theory on a 3×3×3 mesh, with the cells as VASP had relaxed them. The ions' part of κ is VASP's, with Born charges from a finite field at one k-point. The spectrum is VASP's, of independent electrons on a 3×3×3 mesh, with the empty bands raised by HSE06's shift. Tauc's line is fitted where α is 30,000 to 200,000 per cm, and no gap is given where it ends well below the cells' lowest transitions. The index is at 633 nm, from our DFT code's ε∞, with that spectrum's dispersion.", "check_against_measurements": {"summary": "Against measurements on dense films and bulk glasses of oxides and oxynitrides, this method's mean error, and its root-mean-square error in a change, were: density 1% low and 5% (45 cases); Young's modulus 18% low and 21% (29 cases); index 1% high and 3% (34 cases); dielectric constant κ 3% low and 37% (76 cases); Tauc gap 13% low and 23% (31 cases, and 1 with no value). Over amorphous materials of all sorts, they were 1% high and 2% for 50 bond lengths, and 1% high and 13% for 53 coordination numbers. No formation energy or thermal conductivity was compared. Those cases had ε∞ from VASP's finite field at one k-point, so the index and κ with our DFT code's ε∞ haven't been compared with measurements.", "properties": {"density": {"bar": "met", "least_change_taken_as_resolved": "12%"}, "Young's modulus": {"bar": "missed, with an error in a change of 21% (23% among films), against a bar of 11% and 64% for predicting no change", "least_change_taken_as_resolved": "26%"}, "refractive index": {"bar": "missed, with an error in a change of 4.1% among films, against a bar of 3.5% and 19% for predicting no change", "least_change_taken_as_resolved": "7%"}, "dielectric constant κ": {"bar": "missed, with an error in a change of 37% (45% among films), against a bar of 15% and 90% for predicting no change", "least_change_taken_as_resolved": "57%"}, "mean bond length": {"bar": "missed, with an error in a change of 2.7% among films, against a bar of 2% and 22% for predicting no change", "least_change_taken_as_resolved": "4%"}, "mean coordination number": {"bar": "missed, with an error in a change of 13% (15% among films), against a bar of 10% and 69% for predicting no change", "least_change_taken_as_resolved": "17%"}}}, "atoms_in_the_cell": {"In": 16, "O": 56, "Sn": 6, "Zn": 20}, "density_g_per_cm3": 6.329, "youngs_modulus_gpa": 108.964, "mean_coordination": 4.929, "mean_bond_length_angstrom": 2.082, "formation_energy_ev_per_atom": -1.683, "static_dielectric_constant": 13.908, "refractive_index": 2.189, "bulk_modulus_gpa": 110.617, "shear_modulus_gpa": 40.785, "electronic_dielectric_constant": 4.445, "hse06_gap_between_levels_at_gamma_ev": 2.101, "failures": [], "structure_from_the_learned_potential": {"cubic_cell_side_angstrom": 10.785, "positions_angstrom": {"In": [[7.945, 8.458, 3.326], [6.695, 9.288, 0.324], [9.44, 2.868, 7.218], [4.005, 10.209, 9.465], [3.87, 8.661, 5.812], [4.031, 4.625, 0.717], [1.299, 1.588, 0.333], [9.21, 10.485, 9.22], [7.074, 5.263, 8.822], [1.831, 9.846, 3.511], [6.907, 8.201, 7.814], [4.122, 6.865, 9.21], [9.512, 7.507, 10.733], [2.552, 3.5, 3.223], [9.9, 9.986, 6.082], [1.796, 0.701, 7.214]], "O": [[0.941, 0.086, 5.238], [6.083, 8.2, 2.038], [2.609, 1.039, 9.479], [6.853, 10.24, 3.66], [6.556, 3.342, 8.263], [0.695, 2.421, 7.283], [1.035, 5.123, 7.455], [0.001, 6.027, 0.572], [7.555, 6.544, 3.931], [4.715, 10.538, 0.904], [9.434, 4.586, 5.83], [0.592, 6.009, 3.721], [5.716, 9.212, 6.488], [0.521, 3.286, 10.181], [5.566, 4.895, 2.27], [0.987, 3.133, 4.524], [2.75, 5.785, 10.339], [8.641, 1.63, 8.663], [8.105, 6.523, 7.246], [8.231, 5.83, 10.695], [5.557, 5.585, 10.338], [10.758, 7.305, 8.984], [4.537, 7.009, 4.646], [2.483, 8.678, 9.73], [0.226, 10.098, 7.94], [3.01, 7.204, 7.376], [9.975, 3.771, 2.07], [5.188, 2.677, 10.734], [2.058, 8.175, 4.744], [4.327, 2.325, 3.327], [6.106, 1.412, 5.687], [10.742, 7.757, 6.495], [1.236, 8.462, 1.982], [8.822, 8.843, 1.432], [9.726, 9.083, 4.213], [9.279, 4.54, 8.682], [2.948, 9.82, 7.389], [8.131, 8.61, 9.603], [7.292, 2.734, 3.349], [3.309, 3.885, 8.131], [9.253, 0.945, 2.982], [2.809, 2.829, 1.196], [3.161, 4.688, 5.171], [7.625, 0.356, 10.754], [6.007, 4.395, 5.563], [5.394, 8.628, 9.506], [8.176, 9.942, 7.303], [5.465, 0.859, 8.664], [3.369, 1.99, 6.299], [1.109, 0.67, 2.325], [3.852, 10.169, 4.103], [9.18, 1.334, 5.659], [5.596, 6.396, 7.737], [10.759, 10.613, 10.759], [2.865, 5.405, 2.393], [7.964, 3.256, 0.266]], "Sn": [[9.771, 4.363, 0.084], [7.659, 1.106, 4.365], [10.063, 6.048, 7.435], [2.064, 3.662, 6.46], [6.913, 1.976, 9.761], [1.432, 8.341, 7.949]], "Zn": [[0.127, 7.596, 4.554], [4.656, 5.736, 6.151], [1.341, 9.2, 0.298], [5.122, 9.766, 2.727], [9.982, 10.379, 1.824], [0.081, 1.449, 4.076], [5.704, 3.682, 3.788], [1.725, 4.604, 9.255], [4.286, 1.094, 4.847], [4.0, 2.426, 9.135], [6.415, 0.11, 7.087], [2.661, 6.374, 4.179], [8.564, 2.449, 1.945], [6.893, 5.004, 0.967], [10.287, 4.46, 3.912], [5.373, 2.961, 6.764], [4.426, 1.594, 1.437], [1.295, 6.452, 1.864], [7.661, 5.463, 5.492], [5.702, 6.609, 3.193]]}}, "structure_relaxed_by_dft": {"cubic_cell_side_angstrom": 10.764, "positions_angstrom": {"In": [[7.922, 8.437, 3.314], [6.682, 9.264, 0.326], [9.41, 2.864, 7.204], [3.994, 10.187, 9.455], [3.86, 8.645, 5.796], [4.032, 4.602, 0.714], [1.282, 1.588, 0.337], [9.189, 10.463, 9.203], [7.06, 5.252, 8.803], [1.813, 9.826, 3.515], [6.897, 8.191, 7.799], [4.114, 6.85, 9.202], [9.511, 7.501, 10.718], [2.548, 3.495, 3.215], [9.881, 9.959, 6.075], [1.788, 0.702, 7.22]], "O": [[0.939, 0.083, 5.235], [6.064, 8.176, 2.034], [2.589, 1.033, 9.46], [6.833, 10.222, 3.639], [6.547, 3.334, 8.239], [0.688, 2.42, 7.265], [1.041, 5.126, 7.428], [0.017, 6.01, 0.562], [7.563, 6.511, 3.891], [4.688, 10.505, 0.892], [9.416, 4.573, 5.807], [0.595, 5.985, 3.692], [5.703, 9.19, 6.464], [0.52, 3.277, 10.151], [5.56, 4.869, 2.262], [0.988, 3.126, 4.516], [2.746, 5.771, 10.33], [8.637, 1.633, 8.665], [8.09, 6.521, 7.216], [8.225, 5.831, 10.675], [5.549, 5.575, 10.32], [10.736, 7.286, 8.96], [4.536, 7.0, 4.64], [2.485, 8.648, 9.713], [0.226, 10.077, 7.936], [3.013, 7.178, 7.357], [9.97, 3.741, 2.053], [5.176, 2.674, 10.72], [2.045, 8.155, 4.742], [4.321, 2.313, 3.316], [6.096, 1.416, 5.672], [10.71, 7.753, 6.469], [1.244, 8.444, 1.979], [8.805, 8.82, 1.43], [9.7, 9.072, 4.194], [9.264, 4.54, 8.66], [2.945, 9.798, 7.375], [8.121, 8.592, 9.584], [7.317, 2.761, 3.38], [3.313, 3.892, 8.117], [9.231, 0.939, 2.975], [2.79, 2.823, 1.192], [3.159, 4.675, 5.151], [7.598, 0.355, 10.744], [5.99, 4.396, 5.562], [5.387, 8.611, 9.485], [8.152, 9.932, 7.284], [5.443, 0.861, 8.655], [3.369, 1.985, 6.303], [1.109, 0.663, 2.32], [3.832, 10.147, 4.096], [9.169, 1.332, 5.655], [5.59, 6.391, 7.728], [10.727, 10.602, 10.737], [2.886, 5.4, 2.389], [7.945, 3.254, 0.259]], "Sn": [[9.756, 4.356, 0.081], [7.647, 1.102, 4.359], [10.041, 6.038, 7.407], [2.061, 3.657, 6.447], [6.898, 1.974, 9.742], [1.432, 8.319, 7.928]], "Zn": [[0.113, 7.568, 4.522], [4.632, 5.728, 6.156], [1.342, 9.202, 0.296], [5.094, 9.74, 2.722], [9.972, 10.347, 1.832], [0.064, 1.454, 4.085], [5.697, 3.67, 3.79], [1.711, 4.605, 9.236], [4.278, 1.088, 4.843], [3.982, 2.421, 9.124], [6.379, 0.115, 7.074], [2.654, 6.364, 4.171], [8.535, 2.43, 1.928], [6.894, 5.001, 0.972], [10.253, 4.443, 3.892], [5.339, 2.964, 6.754], [4.414, 1.582, 1.439], [1.326, 6.436, 1.833], [7.639, 5.454, 5.474], [5.68, 6.579, 3.185]]}}, "run_times": ["r²SCAN response to a field in our DFT code, 4 runs (96 to 103 atoms): 29 to 31 s each on one H100."]}